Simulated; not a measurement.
{"formula": "HgFeF6", "space_group": "P-1", "property": "electric field gradients and quadrupole couplings", "method": {"name": "r²SCAN+U (U = 2.5 eV on Fe)", "program": "dft", "known_error": "These runs use the DFT code's usual PAW data, as the ground state did."}, "notes": ["The gradients are for atoms at rest. Vzz is the tensor's principal value of largest size. A coupling is the size of eQVzz/h, for the isotope's tabulated quadrupole moment Q (Stone, IAEA, INDC(NDS)-0833, 2021). A site's number counts its element's sites in the structure's order.", "Spin–orbit coupling is left out, which can move the gradients at and beside Hg. In our tests it moved some heavy elements' by next to nothing, and Bi's in Bi₂Se₃ by over half.", "We haven't compared a gradient at Hg with measurement, so the known error doesn't cover it.", "The gradients are those of the magnetic state, whose order, uneven filling of the orbitals or slight distortion can give a site a gradient or an asymmetry that the structure's symmetry forbids. Where it makes a site's atoms differ, the largest is given. An NQR line leaves out the hyperfine field of that order, which would split it.", "The remaining notes are on the crystal's structure and ground state.", "In our tests on five chlorides and bromides, the gap in r²SCAN with a U was up to 1.5 eV too narrow. We have tested no fluoride, whose gap may be several eV too narrow.", "r²SCAN+U can choose the wrong magnetic order, or give one to a crystal that really has none.", "With a U, an order of the d orbitals can distort a crystal far more than it really does."], "caution": "The crystal's structure or ground state is in some doubt; see the notes after the results.", "values": {"sites": {"Hg": {"Vzz_1e21_V_per_m2": -32.6, "asymmetry": 0.21, "Vzz_axis": "towards a neighbouring F", "isotope": "201Hg", "quadrupole_coupling_size_MHz": 305, "highest_NQR_line_MHz": 154}, "Fe": {"Vzz_1e21_V_per_m2": -0.63, "asymmetry": 0.66}, "F1": {"Vzz_1e21_V_per_m2": 16.7, "asymmetry": 0.2}, "F2": {"Vzz_1e21_V_per_m2": 15.7, "asymmetry": 0.34}, "F3": {"Vzz_1e21_V_per_m2": 16.0, "asymmetry": 0.17}}}, "structure": {"cell": {"a": 5.093, "b": 5.155, "c": 5.489, "alpha": 65.54, "beta": 67.44, "gamma": 61.76}, "sites": [["Hg", "1a", 0, 0, 0], ["Fe", "1h", 0.5, 0.5, 0.5], ["F", "2i", 0.1555, 0.4414, 0.7154], ["F", "2i", 0.2611, 0.8935, 0.2634], ["F", "2i", 0.466, 0.7044, 0.7114]], "relaxed_in": "r²SCAN+U (U = 2.5 eV on Fe)", "starting_structure": "a calculated one, made by putting other elements into a structure from the Materials Project or the Crystallography Open Database and relaxing it with the learned potential PET-OMat"}, "ground_state": {"method": "r²SCAN+U", "program": "dft", "energy_above_hull_meV_per_atom": 28, "magnetic_order": "antiferromagnetic", "kind_of_order_is_decided_in_this_method": false}, "notes_on_the_results": {"notes": ["The remaining notes are on the crystal's structure and ground state.", "The crystal's relaxation began in space group R-3 with 8 atoms in the primitive cell, and didn't keep that symmetry.", "The magnetic order is undecided, since the lowest states are too close to rank with confidence.", "The gap depends on the order: in r²SCAN+U and on the same k-points, another state, with a net moment of 4.0 μB per formula unit, has a gap that is 0.31 eV narrower.", "Against the structure on which the magnetic orders were first compared, the lowest one's relaxation strains the crystal by up to 5.4% and shifts atoms by up to 0.17 Å.", "The electrons with a U may settle in several states, and this is the lowest that a search found in this cell."]}, "run_times": {"this_property": ["r²SCAN+U single point with electric field gradients (16 atoms, 192 k-points, spin-polarised): 25 s on 16 vCPUs (Intel Xeon)."]}}